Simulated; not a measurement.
{"formula": "AgMgGaSe3", "space_group": "Cm", "property": "surface energy and band edges", "of": {"face": "(0 0 1)", "terminations": ["Ag, with Se at 0.29 Å beneath it as cut", "Se, with Ga at 0.26 Å beneath it as cut"]}, "method": {"name": "r²SCAN+rVV10 on a slab", "program": "dft"}, "notes": ["The cut breaks 7.2 Ag–Se (2.63 Å) and 3.6 Ga–Se (2.40 Å) bonds per nm², for the two new faces together.", "The slab's two sides differ, so its energy and stress are their means, and any pair of numbers is in the order of the terminations.", "The slab is bare and stoichiometric. A learned potential (PET-OMat) chose its cut.", "The remaining notes are on the crystal's structure and ground state.", "r²SCAN+rVV10 puts Cu's and Ag's filled d levels too high, so such a compound's gap is typically 0.6 to 1.1 eV too narrow, and can close."], "caution": "Some of these results are doubtful; see the notes after them.", "structure": {"cell": {"a": 13.7, "b": 4.051, "c": 6.013, "beta": 115.65}, "sites": [["Ag", "2a", 0, 0, 0], ["Mg", "2a", 0.3271, 0, 0.3167], ["Ga", "2a", 0.6588, 0, 0.6695], ["Se", "2a", 0.1665, 0, 0.4377], ["Se", "2a", 0.4977, 0, 0.7179], ["Se", "2a", 0.8182, 0, 0.0538]], "relaxed_in": "r²SCAN+rVV10", "starting_structure": "a calculated one, made by putting other elements into a structure from the Materials Project or the Crystallography Open Database and relaxing it with the learned potential PET-OMat", "slab": {"atoms": 24, "thickness_A": 21.7, "surface_cell": {"a": 4.05, "b": 7.14, "gamma": 73.5}}}, "values": {"mean_surface_energy_J_per_m2": null, "ionisation_energy_eV": null, "electron_affinity_eV": null}, "ground_state": {"method": "r²SCAN+rVV10", "program": "dft", "energy_above_hull_meV_per_atom": 37, "magnetic_order": "none"}, "notes_on_the_results": {"notes": ["As cut, the slab has an electric field inside, from a polar cut or from charge that passes between its sides, and it wasn't relaxed. Another termination of this face needn't have one. Such a field tilts a slab's levels, and makes its energy depend on its thickness. So its figures are unreliable, and none is given as a value."], "on_the_method": {"known_error": "None applies, since it gives no value."}}, "run_times": {"this_property": ["The learned potential PET-OMat, first guess at the structure, which DFT may not use (6 atoms): 9 s on 4 vCPUs (AMD EPYC).", "The learned potential PET-OMat, screening and relaxations of candidate slabs, 5 runs (at most 128 atoms): from 34 s (1 face) to 3.2 min (15 faces) on 16 vCPUs, summing to 6.1 min.", "r²SCAN+rVV10 relaxation in a fixed cell (36 atoms, 8 k-points, cell with vacuum, 7 steps): 3.7 min on 4 vCPUs (Intel Xeon Platinum 8488C).", "r²SCAN+rVV10 relaxation in a fixed cell (54 atoms, 8 k-points, cell with vacuum, 5 steps): 85 s on 16 vCPUs (AMD EPYC).", "r²SCAN+rVV10 single point, 7 runs: from 14 s (6 atoms, 204 k-points) to 2.3 min (36 atoms, 15 k-points, cell with vacuum) on 4 vCPUs, summing to 5.5 min.", "r²SCAN+rVV10 single point, 15 runs: from 13 s (12 atoms, 112 k-points) to 3.0 min (48 atoms, 56 k-points, cell with vacuum) on 16 vCPUs (AMD EPYC), summing to 17 min.", "r²SCAN+rVV10 single point with band energies (54 atoms, 15 k-points, bands at 17 k-points, cell with vacuum): 2.3 min on 16 vCPUs (AMD EPYC).", "r²SCAN+rVV10 single point with band energies, 2 runs (6 atoms, 135 k-points, bands at 1 k-point): 16 s each on 4 vCPUs (AMD EPYC).", "HSE06 single point with band energies (6 atoms, 135 k-points, bands at 1 k-point): 48 s on 16 vCPUs (AMD EPYC).", "HSE06 single point (36 atoms, 6 k-points, cell with vacuum): 19 min on 16 vCPUs (AMD EPYC).", "Together these used 13 vCPU-hours.", "These runs were for 6 cuts of its faces together."]}}